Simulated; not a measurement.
{"formula": "SrLuCuS3", "space_group": "Cmcm", "property": "point defect", "of": {"defect": "interstitial H"}, "method": {"name": "r²SCAN supercell at one k-point, searched from several starting structures in PBEsol, corrected for its size, and set against HSE06's band edges", "program": "VASP 6.6.1, with our DFT code for the band edges and the permittivity, and pydefect 0.10.1 for the correction", "known_error": "Hydrogen's levels were 0.07 eV from measured ones on average in eight semiconductors; formation energies were 0.5 eV off for Schottky and Frenkel pairs, nearly all in halides, and a like calculation of neutral oxygen vacancies was 0.8 eV off."}, "notes": ["Charges from +1 to −1 were calculated, in a supercell of 60 atoms whose images lie 10.0 Å apart. There, at one mean-value k-point, away from Γ, VASP relaxed twelve defect structures with PBEsol, and then, with r²SCAN, the best at each charge that the defect held. A relaxation stops, often at its first step in the second functional, once it is predicted to gain under 4 meV more in the first or 8 meV in the second, and that gain is counted. One that runs out of steps may have up to 50 meV left. The size correction (after Kumagai and Oba) uses a static permittivity of 11.7 to 17.7 by axis.", "H₂ is taken as no richer than at 1000 K and 1 bar, and all else is at 0 K. Steam and hydrogen's other gaseous compounds are counted only as solids at 0 K, so in a crystal that hydrogen reduces easily the true formation energy is higher.", "Only its likeliest places were calculated, so a lower one may have been missed. Only the nearest neighbours are listed, so longer bonds may be left out.", "The remaining notes are on the crystal's structure and ground state.", "r²SCAN puts Cu's and Ag's filled d levels too high, so such a compound's gap is typically 0.6 to 1.1 eV too narrow, and can close."], "structure": {"cell": {"a": 3.889, "b": 12.977, "c": 10.01}, "sites": [["Sr", "4c", 0, 0.2518, 0.25], ["Lu", "4a", 0, 0, 0], ["Cu", "4c", 0, 0.5283, 0.25], ["S", "4c", 0, 0.9256, 0.25], ["S", "8f", 0, 0.3653, 0.5648]], "relaxed_in": "r²SCAN", "starting_structure": "a measured one from the Crystallography Open Database"}, "values": {"host_band_gap_eV": 2.27, "stable_charges": [1, -1], "transition_levels": [{"charges": "+1/-1", "above_valence_band_eV": 1.71, "below_conduction_band_eV": 0.56}], "formation_energy_with_fermi_level_at_valence_band_top_eV": {"+1": 0.64, "0": 2.65, "-1": 4.06}, "formation_energy_with_fermi_level_in_mid_gap_eV": 1.78, "growth_for_these_energies": {"favours_the_defect": "most", "chemical_potentials_from_elements_at_0_K_eV": {"H": -0.71}, "in_equilibrium_with": ["H₂ gas at 1000 K and 1 bar"]}, "capture_of_a_carrier": {"charge_before": -1, "captures": "hole", "zero_phonon_line_eV": 1.42, "relaxation_energy_eV": 0.58, "mean_phonon_energy_meV": 67, "huang_rhys_factor": 8.7, "classical_barrier_to_nonradiative_capture_eV": 0.31, "emission_peak_if_radiative_eV": 0.84, "emission_width_at_300_K_eV": 0.5}}, "ground_state": {"method": "r²SCAN", "program": "our DFT code", "energy_above_hull_meV_per_atom": 0, "magnetic_order": "none"}, "notes_on_the_results": {"notes": ["Aligned by the mean electrostatic potential, HSE06's valence-band top lies 0.62 eV below r²SCAN's, and its conduction-band bottom 0.09 eV above r²SCAN's, whose gap is 1.56 eV with the supercell's settings. Unless it is said below, a deep level stays put while those edges move, so its depth changes by that edge's shift.", "The level (+1/−1) takes more than one electron at once (negative U), and there the charge 0 lies 0.29 eV higher.", "At a charge of +1, it has 1 S at 1.37 Å. At a charge of −1, it has 1 Cu at 1.85 Å, 1 Lu at 1.99 Å and 1 Sr at 2.20 Å.", "At a charge of −1 the defect can capture a hole from the valence-band top, which frees 1.42 eV. The atoms then move, by 2.9 amu^½ Å in mass-weighted distance, and give 0.58 eV to phonons, so the emission peaks at 0.84 eV. Of that relaxation, 0.17 eV is the correction for the cell's size, mostly for the ions' polarisation beyond it. The motion and its forces are only those within the cell. By the forces that set off that motion, the phonons' mean energy is 67 meV, and so the Huang–Rhys factor is 8.7. That makes the band 0.46 eV wide at half its height in the cold, and 0.50 eV at 300 K. The two states' parabolas cross 0.31 eV up, which is the classical barrier to capture without light. Any error in HSE06's gap passes into these energies. This capture is at the level (0/−1), 1.42 eV above the valence-band top and 0.85 eV below the conduction-band bottom. That isn't among the levels above, since the state at a charge of 0 misses being stable by 0.29 eV where it comes nearest. In that state, with one unpaired electron and 51% of the atoms' spin on one Cu and one H, it has 1 Cu at 1.62 Å, 1 Sr at 2.28 Å and 1 Lu at 2.29 Å. Stiff modes rule the phonons' mean energy, so the Huang–Rhys factor is a lower bound. In our tests in GaN, this method's emission peaks were 0.15 to 0.9 eV too low.", "The remaining notes are on the crystal's structure and ground state.", "An estimate puts this formula's other structure higher. It rests on a stored DFT result in our DFT code's r²SCAN+rVV10, shifted by a fit to the scale of our DFT code's r²SCAN. Only the shift depends on a structure that a learned potential relaxed."]}, "run_times": {"this_property": ["Our DFT code, r²SCAN single point (12 atoms, 48 k-points): 11 s on 4 vCPUs (Intel Xeon).", "Our DFT code, HSE06 single point (12 atoms, 48 k-points): 44 s on 16 vCPUs (AMD EPYC).", "Our DFT code, r²SCAN single point with band energies (12 atoms, 96 k-points, bands at 4 k-points): 18 s on 4 vCPUs (Intel Xeon).", "Our DFT code, r²SCAN DFPT Γ-point phonons, permittivity and Born charges with their ground state (12 atoms, 81 k-points, further k-points of its own for the field's response): 51 s on 16 vCPUs (AMD EPYC).", "pydefect, finite-size charge corrections, 13 runs: 2 to 3 s each on 4 vCPUs (Intel Xeon), summing to 31 s.", "Its runs, timed or not, include those on the perfect crystal, and any on an element, but not those behind its hull of competing phases."]}}